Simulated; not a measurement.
{"formula": "BaPuO4(OH)·H2O", "space_group": "P-1", "property": "magnetic ground state among collinear orders", "method": {"name": "r²SCAN+U (U = 1 eV on Pu)", "program": "dft", "known_error": "Our tests don't give its error for the magnetic order of a compound of Np or Pu, and it can choose the wrong order, or give one to a crystal that really has none."}, "notes": ["The moments are spins alone, and a site's is that within a sphere whose radius is about 0.4 of its atom's shortest bond.", "A label such as Pu1 counts that element's sites, in the structure's order.", "The values with spin–orbit coupling rest on a further run, with no atom moved and the spins started along c. All the others leave it out. A small change in an actinide's spin doesn't show that the coupling matters little.", "The moments on plutonium are the spins alone, without the orbital moment, which opposes the spin and is usually as large or larger. The real moments on plutonium, and their order, may be quite different, or they may vanish.", "With spin–orbit coupling a gap in r²SCAN+U is usually too narrow, so it needn't be nearer the real one than the gap without."], "caution": "Some of these results are doubtful; see the notes after them.", "values": {"magnetic_order": "ferrimagnetic", "kind_of_order_is_decided_in_this_method": true, "net_moment_μB_per_formula_unit": 0.0, "site_moments_μB": {"Pu1": 1.0, "Pu2": -0.98, "O1": -0.06, "O2": 0.05, "O3": -0.05, "O6": 0.05}, "with_spin_orbit": {"sizes_of_spin_moments_μB": {"Pu": 0.93}}, "without_it_on_the_same_k_points": {"sizes_of_spin_moments_μB": {"Pu": 0.99}}, "list_of_orders": [{"order": "spins opposed in all of the Pu1–Pu2 pairs at 4.20 Å, none at 6.02 Å, all at 6.14 Å and all of the Pu1–Pu1 pairs at 6.99 Å", "energy_meV_per_magnetic_atom": -1.2}, {"order": "the ground state's order (spins opposed in all of the Pu1–Pu2 pairs at 4.20 Å, all at 6.02 Å, all at 6.14 Å and none of the Pu1–Pu1 pairs at 6.99 Å)", "energy_meV_per_magnetic_atom": -1.0}, {"order": "spins opposed in all of the Pu1–Pu2 pairs at 4.20 Å, none at 6.02 Å, none at 6.14 Å and all of the Pu1–Pu1 pairs at 6.99 Å", "energy_meV_per_magnetic_atom": -0.8}, {"order": "parallel spins", "energy_meV_per_magnetic_atom": 0}]}, "structure": {"cell": {"a": 6.737, "b": 6.988, "c": 7.395, "alpha": 89.5, "beta": 65.68, "gamma": 66.13}, "sites": [["Ba", "2i", 0.2091, 0.4599, 0.1672], ["Pu", "1a", 0, 0, 0], ["Pu", "1h", 0.5, 0.5, 0.5], ["O", "2i", 0.0769, 0.2314, 0.9801], ["O", "2i", 0.2115, 0.4921, 0.5389], ["O", "2i", 0.2481, 0.8407, 0.0705], ["O", "2i", 0.2925, 0.8649, 0.66], ["O", "2i", 0.3197, 0.082, 0.3268], ["O", "2i", 0.4659, 0.4346, 0.7521], ["H", "2i", 0.2633, 0.9539, 0.563], ["H", "2i", 0.3449, 0.9641, 0.2378], ["H", "2i", 0.4773, 0.0628, 0.3152]], "relaxed_in": "r²SCAN+U (U = 1 eV on Pu)", "starting_structure": "a guess, made by putting other elements into another crystal's structure, and relaxing or resizing it with learned potentials"}, "ground_state": {"method": "r²SCAN+U", "program": "dft", "energy_above_hull_meV_per_atom": 18}, "notes_on_the_results": {"notes": ["By their coarse meshes of k-points, the list's energies can be several meV off.", "Its opposed Pu moments are equal, as in an antiferromagnet, and it counts as ferrimagnetic only because no symmetry relates their sites. Spins are opposed in all of the Pu1–Pu2 pairs at 4.20 Å and in all at 6.02 Å.", "No state is clearly lower than this one, of those found from 13 collinear starts. The list's distances and energies, per Pu, are from rougher runs with fewer k-points, on the structure relaxed from parallel spins. With the full k-points, and relaxed only where that promised a gain, this state lies 1.0 meV per Pu below parallel spins. Relaxing this order promised next to no gain, so its structure is the one to which the parallel start relaxed. The list leaves out further states, from −0.8 up.", "The electrons with a U may settle in several states, and this is the lowest that a search found in this cell."]}}